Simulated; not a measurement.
{"formula": "CaGa2O4", "space_group": "Pna2_1", "property": "point defect", "of": {"defect": "F on O's site", "site": ["O", "4a", 0.0921, 0.1338, 0.5157]}, "method": {"name": "HSE06 supercell at one k-point, with the atoms held where r²SCAN left them after a search in PBEsol, and corrected for its size", "program": "VASP 6.6.1, with our DFT code for the band gap and the permittivities, and pydefect 0.10.1 for the correction", "known_error": "Twenty donors' levels were 0.13 eV from measured ones on average, but the eight deeper than 0.1 eV were 0.3 off and the worst 1.2."}, "notes": ["Only the nearest neighbours are listed, so longer bonds may be left out.", "The remaining notes are on the crystal's structure and ground state.", "The gap in r²SCAN is typically 20 to 30% too narrow, by our tests."], "caution": "Some of these results are doubtful; see the notes after them.", "structure": {"cell": {"a": 10.329, "b": 7.727, "c": 9.133}, "sites": [["Ca", "4a", 0.1144, 0.0027, 0], ["Ca", "4a", 0.1796, 0.4933, 0.0482], ["Ga", "4a", 0.094, 0.6853, 0.6717], ["Ga", "4a", 0.1166, 0.2838, 0.6729], ["Ga", "4a", 0.129, 0.6917, 0.3448], ["Ga", "4a", 0.1517, 0.2399, 0.3458], ["O", "4a", 0.0314, 0.4764, 0.6081], ["O", "4a", 0.0423, 0.2404, 0.8529], ["O", "4a", 0.047, 0.1729, 0.1944], ["O", "4a", 0.0921, 0.1338, 0.5157], ["O", "4a", 0.1798, 0.6578, 0.8443], ["O", "4a", 0.1974, 0.4706, 0.3193], ["O", "4a", 0.2058, 0.7455, 0.5223], ["O", "4a", 0.2037, 0.7946, 0.1789]], "relaxed_in": "r²SCAN", "starting_structure": "a measured one from the Crystallography Open Database"}, "values": {"host_band_gap_eV": 4.87, "stable_charges": null, "transition_levels": [{"charges": "+1/-1", "above_valence_band_eV": null, "below_conduction_band_eV": null}]}, "ground_state": {"method": "r²SCAN", "program": "our DFT code", "energy_above_hull_meV_per_atom": 0, "magnetic_order": "none"}, "notes_on_the_results": {"notes": ["Charges from +1 to −1 were calculated, in a supercell of 112 atoms whose images lie 12.0 Å apart. There, at one mean-value k-point, away from Γ, VASP relaxed twelve defect structures with PBEsol, and then, with r²SCAN, the best at each charge that the defect held. A relaxation stops, often at its first step in the second functional, once it is predicted to gain under 4 meV more in the first or 8 meV in the second, and that gain is counted. One that runs out of steps may have up to 50 meV left. The size correction (after Kumagai and Oba) uses a static permittivity of 10.7 to 12.6 by axis. Of three sites it is on the one that is lowest at a charge of +1, by 0.02 and 0.11 eV in PBEsol. Its other charges were started only there, and on another site its levels may differ. Of the eight sites that O has, only three were calculated.", "VASP then ran HSE06 on three of the defect's structures and on the perfect cell, with the atoms held. Those are the states that were stable in r²SCAN or might become so, and the hybrid hasn't tested any other charge. The valence-band top is the perfect cell's highest level, moved by r²SCAN's step from its k-point to the true top, and the gap of 4.9 eV is HSE06's by our DFT code.", "As the Fermi level rises through the gap, the defect's charge seems to go from +1 to −1. (+1/−1) isn't settled: at a charge of 0, the study in r²SCAN, with self-interaction taken out, traps its electron, and the hybrid binds it less than that study does, and by under 0.6 eV if at all, on a structure from that study. Whatever that state's energy, the charges +1 and −1 cross 4.37 eV above the valence-band top and 0.50 eV below the conduction-band bottom, so the donor level is at least that deep. The charge of −1 may not be stable at all, since the state at a charge of 0 may lie lower.", "Counting from the valence-band top, the study from r²SCAN's energies, in the same gap, has (+1/0) at 4.06 eV; (0/−1) unsettled at 4.33 eV. That study's energy at a charge of 0 isn't plain r²SCAN's, whose self-interaction tends to spread a carrier. The trapped electron's energy is taken from its orbital, as calculated in the same structure without that carrier. Not all of that study's levels are settled.", "At a charge of +1, it has 2 Ga at 1.91 to 2.43 Å and 2 Ca at 2.49 to 2.68 Å, where O had 2 Ga at 1.86 Å and 2 Ca at 2.38 to 2.61 Å. At a charge of −1, it has 1 Ga at 2.03 Å and 2 Ca at 2.38 Å, where O had 2 Ga at 1.86 Å and 2 Ca at 2.38 to 2.61 Å (of which 1 Ga is now 2.87 Å away), and lies 1.0 Å off the site.", "With self-interaction taken out, the study in r²SCAN traps an electron 0.81 eV from the conduction-band bottom, at a charge of 0. Methods can differ by half an eV or more on such a carrier, even on one structure.", "These further numbers aren't settled. A state at a charge of 0 isn't counted, since a carrier is bound less than in r²SCAN with its self-interaction taken out. If it is counted, then by HSE06's own states, at +1, 0 and −1, the metastable (+1/0) lies 0.18 eV below the conduction-band bottom.", "HSE06 often makes so wide a gap too narrow, by a few tenths of an eV or, in the widest, by over 2 eV, so levels may lie further from one edge or both than is given, and one just inside the true gap may be missed."]}, "run_times": {"this_property": ["Our DFT code, r²SCAN single point (56 atoms, 3×3×3 k-mesh): 32 s on 4 vCPUs (AMD EPYC 9R05).", "Our DFT code, HSE06 single point (56 atoms, 8 k-points): 94 s on 32 vCPUs (AMD EPYC).", "Our DFT code, r²SCAN single point with band energies (56 atoms, 36 k-points, bands at 4 k-points): 30 s on 16 vCPUs (Intel Xeon).", "Our DFT code, r²SCAN DFPT Γ-point phonons, permittivity and Born charges with their ground state (56 atoms, 3×3×3 k-mesh, further k-points of its own for the field's response): 15 min on 16 vCPUs (Intel Xeon).", "pydefect, finite-size charge corrections, 16 runs: 2 to 6 s each on 4 vCPUs, summing to 41 s.", "Its runs, timed or not, include those on the perfect crystal, and the semilocal search for the defect's structures."]}}